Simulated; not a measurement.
{"formula": "CsNaVCl6", "space_group": "C2", "property": "band gap", "method": {"name": "HSE06, without phonons or spin–orbit coupling", "program": "dft", "known_error": "In our tests on 44 magnetic insulators of 3d metals, HSE06 missed the measured gap, mostly an edge of absorption, by 0.7 eV on average, and was usually too wide."}, "notes": ["HSE06 can hold up moments and open a false gap in a compound that is really a metal, as many with one d electron or a mixed valence are.", "Coordinates of k are in the reciprocal axes of the conventional cell.", "The remaining notes are on the crystal's structure and ground state.", "The crystal's structure is within 0.1 Å of space group P312.", "r²SCAN+U+rVV10 can choose the wrong magnetic order, or give one to a crystal that really has none.", "A U can give moments to a compound with one d electron that really has none, as it does the metal SrVO₃, and VO₂, whose ions really pair.", "With a U, an order of the d orbitals can distort a crystal far more than it really does."], "caution": "The crystal's structure or ground state is in some doubt; see the notes after the results.", "structure": {"cell": {"a": 6.696, "b": 11.586, "c": 7.434, "beta": 90.1}, "sites": [["Cs", "2a", 0, 0, 0], ["Na", "2b", 0, 0.6679, 0.5], ["V", "2b", 0, 0.3337, 0.5], ["Cl", "4c", 0.1318, 0.4777, 0.6826], ["Cl", "4c", 0.1477, 0.1979, 0.6833], ["Cl", "4c", 0.2154, 0.8301, 0.681]], "relaxed_in": "r²SCAN+U+rVV10 (U = 1 eV on V)", "starting_structure": "a calculated one from the Alexandria database"}, "values": {"band_gap_eV": 2.46, "gap_type": "direct", "valence_top_at": "zone-boundary point k = (0, 1, 0)", "conduction_bottom_at": "zone-boundary point k = (0, 1, 0)", "least_direct_gap_eV": 2.46, "sizes_of_the_largest_moments_within_atomic_spheres_μB": {"V": 0.95}}, "ground_state": {"method": "r²SCAN+U+rVV10", "program": "dft", "energy_above_hull_meV_per_atom": 76, "band_gap_eV": 1.09, "magnetic_order": "ferromagnetic", "kind_of_order_is_decided_in_this_method": false}, "notes_on_the_results": {"notes": ["Both edges belong to the majority spin.", "The conduction bands are as low at Γ, to within 0.01 eV.", "The remaining notes are on the crystal's structure and ground state.", "The crystal's relaxation began in space group P312 with 9 atoms in the primitive cell, and didn't keep that symmetry.", "The magnetic order is undecided, since the lowest states are too close to rank with confidence."]}, "run_times": {"this_property": ["HSE06 single point with band energies (9 atoms, 3×3×3 k-mesh, bands at 5 k-points, spin-polarised): 34 s on 16 vCPUs (Intel Xeon)."]}}